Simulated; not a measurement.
{"formula": "FrZnBi", "space_group": "P-6m2", "property": "band gap", "method": {"name": "HSE06, without phonons or spin–orbit coupling, but for the values that name the coupling", "program": "dft", "known_error": "In our tests HSE06 closed several narrow gaps, of up to 0.3 eV, and an optical one of 0.75 eV. A zero can also be false where the real crystal has a lower symmetry."}, "notes": ["The change that spin–orbit coupling makes to the gap is from HSE06 made self-consistent with it.", "A gap that the coupling opens usually lies between inverted bands.", "The remaining notes are on the crystal's structure and ground state.", "Nearly all the compounds of Fr from which the hull is built are copies of like elements' compounds, so a missing competing phase is likelier than usual.", "The ground state's two gaps alone don't show whether spin–orbit coupling has inverted the bands."], "caution": "The crystal's structure or ground state is in some doubt; see the notes after the results.", "values": {"band_gap_eV": 0.0, "band_gap_with_spin_orbit_eV": 0.26}, "structure": {"cell": {"a": 4.688, "c": 6.176}, "sites": [["Fr", "1a", 0, 0, 0], ["Zn", "1d", "1/3", "2/3", 0.5], ["Bi", "1f", "2/3", "1/3", 0.5]], "relaxed_in": "r²SCAN+rVV10", "starting_structure": "a guess, made by putting other elements into another crystal's structure, with its cell estimated from like compounds, by learned potentials and a fit to DFT's volumes"}, "ground_state": {"method": "r²SCAN+rVV10", "program": "dft", "energy_above_hull_meV_per_atom": 0, "band_gap_eV": 0.0, "band_gap_with_spin_orbit_eV": 0.4, "magnetic_order": "none"}, "notes_on_the_results": {"notes": ["The valence and conduction bands overlap, by at least 0.07 eV.", "The remaining notes are on the crystal's structure and ground state.", "The ground state's bands, in r²SCAN+rVV10, touch or overlap only slightly, and that functional can close a real gap."]}, "run_times": {"this_property": ["HSE06 single point with band energies (3 atoms, 180 k-points, bands at 5 k-points): 16 s on 16 vCPUs (AMD EPYC).", "HSE06+SOC single point with band energies, 4 runs (3 atoms, 180 k-points): from 48 min (bands at 1 k-point) to 86 min (bands at 6 k-points) on 32 vCPUs, summing to 4.4 h.", "Together these used 141 vCPU-hours."]}}